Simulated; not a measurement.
{"material": "amorphous SiO₂/largely crystalline HfO₂ with an oxide layer of 50% Ag and 50% Tl", "family": "dipole layers between amorphous silica and largely crystalline hafnia", "design": {"dopant": "Ag", "codopant": "Tl", "share": 50}, "added_cations_1e14_per_cm2": {"Ag": 3.63, "Tl": 3.63}, "method": "Learned potentials made this structure. NEP89 quenched the two films, and PET-MAD relaxed them, and then, with every mass set to 25 u, melted the middle of the stack at 5000 K, held it at 3200 K for 4.5 ps, cooled it to 1400 K in 9 ps and then to 100 K, and relaxed it. r²SCAN at 500 eV (PAW, Γ point, dipole correction) then relaxed it for up to 12 steps, towards 0.12 eV/Å. Atoms tagged 0 stayed where the potentials put them, and those tagged 2 moved as one body. The undoped stacks' and crystalline oxides' values were calculated beforehand in the DFT code, with the same PAW files. A threshold shift is the vacuum step of a blank, which is the same stack with a layer of HfO₂, less this stack's.", "check_against_measurements": "This method missed its check: for six elements, differences between mean shifts were 0.32 V off, where 0.25 was allowed and predicting no change gives 0.44. That supports a large change's direction, and not its size. The other quantities are unchecked. No measured shift was compared for Ag. No measured shift was compared for Tl.", "limits": "There is no silicon channel, gate metal or fixed charge, and the layer was put at the interface by hand. The potentials have no explicit long-range electrostatics. PET-MAD's energies favour large dipoles more than r²SCAN's do, so it probably exaggerates differences between layers. The slab's free faces can set its gap. The melt's height is fixed by an assumed volume for each oxide, which the added thickness mostly repeats.", "note": "This is one small glass. Its step scatters from glass to glass by 0.6 to 1.2 V, depending on the layer, so only the mean of many is a prediction. A state's shares are as the DFT code divides it among the atoms, and another division would give other shares.", "zero_of_the_shifts": "The blank only adds HfO₂ to HfO₂, which should shift nothing, yet its vacuum step lies 0.26 ± 0.05 V from that of the stack with no layer, for an unknown cause. So the zero of these shifts is unsure by about that much, and those from the blank were mostly more negative than the measured ones.", "threshold_shift_of_all_cells_V": {"mean": -0.949, "standard_error": 0.081, "cells": 123, "mean_from_the_stack_with_no_layer": -0.672}, "r2SCAN": {"vacuum_step_hafnia_less_silica_eV": -0.743, "slab_gap_eV": 2.577, "highest_filled_state_shares": {"O": 0.41, "Si": 0.03, "Hf": 0.0, "Tl": 0.06, "Ag": 0.51}, "lowest_empty_state_shares": {"O": 0.42, "Si": 0.04, "Hf": 0.04, "Tl": 0.1, "Ag": 0.41}, "threshold_shift_V": -0.428, "largest_force_left_eV_per_angstrom": 1.704, "dopants": {"Ag": {"effective_coordination_number": 3.54, "oxygen_bond_angstrom": 2.349, "share_of_its_oxygens_on_Si": 0.91, "share_of_its_oxygens_on_Hf": 0.18}, "Tl": {"effective_coordination_number": 2.56, "oxygen_bond_angstrom": 2.574, "share_of_its_oxygens_on_Si": 0.73, "share_of_its_oxygens_on_Hf": 0.36}}, "Si_O_Si_bridges": 43, "oxygens_on_one_Si": 10, "O_O_bonds": 0}, "structure_from_the_learned_potentials": {"cell_angstrom": [10.5, 10.5, 29.0], "elements": "O O O O O Si Si O O O O O O O Si O O Si O O O Si Si Si Si O O Si O O O Si O Si O O O O O O O Si O O O Si O Si O O Si Si O O Si O Si O O Si Si O O O Si O Si O O Si O Si Hf Hf Hf Hf Hf O O O O Hf O O Hf O Hf Hf Hf O O O O Hf O Hf O O O O O O O O O O O O O O O Hf Hf O Hf O Hf O O O Hf O Hf O O O O Hf O Hf O Hf Hf Hf O O O O O O O O O Hf Tl O Tl O Ag O Tl Tl O Ag Ag Ag", "tags": "111011110011111000011110100010110000011011011000010000010010110001100001212121212122212122111222111222212211211212212212111122111111212212212211111111111111", "positions_angstrom": [[1.398, 8.495, 18.184], [2.248, 7.065, 15.815], [2.402, 4.429, 10.062], [6.349, 4.383, 5.878], [6.931, 8.914, 9.47], [2.886, 6.911, 14.309], [2.731, 2.893, 10.511], [5.866, 5.021, 11.536], [3.03, 7.819, 6.231], [0.044, 4.913, 8.609], [10.182, 0.31, 10.04], [7.077, 2.778, 12.623], [2.318, 0.354, 13.09], [0.26, 1.874, 12.116], [2.109, 9.332, 12.493], [4.617, 9.996, 6.399], [5.6, 1.878, 5.885], [1.66, 4.864, 8.665], [2.139, 3.711, 7.633], [4.402, 6.332, 14.652], [7.518, 7.373, 11.537], [0.777, 1.706, 15.73], [2.461, 8.577, 9.61], [7.954, 4.515, 6.143], [6.988, 6.031, 10.823], [3.749, 8.804, 8.58], [10.024, 2.492, 7.564], [2.183, 3.877, 6.012], [6.623, 2.84, 10.012], [4.959, 3.397, 7.958], [2.287, 7.176, 10.348], [0.044, 1.776, 10.494], [3.728, 3.622, 5.582], [8.817, 10.15, 6.279], [9.662, 0.844, 5.547], [1.021, 2.878, 5.417], [1.15, 9.013, 8.577], [1.569, 0.368, 16.214], [6.448, 6.374, 9.345], [2.187, 6.271, 8.07], [1.534, 2.035, 9.893], [6.99, 3.692, 11.355], [5.723, 0.973, 8.357], [9.406, 8.452, 10.02], [2.615, 9.588, 10.924], [6.803, 7.678, 8.43], [1.872, 5.429, 5.603], [10.202, 9.527, 9.061], [5.679, 7.827, 7.26], [0.58, 8.899, 12.641], [5.149, 3.364, 6.33], [10.038, 2.383, 5.936], [9.385, 9.998, 7.78], [8.171, 4.303, 7.758], [5.798, 0.552, 6.775], [4.14, 2.256, 10.11], [9.48, 3.697, 8.506], [8.848, 3.365, 5.396], [7.888, 9.978, 11.786], [4.233, 8.568, 7.065], [7.965, 8.786, 10.761], [9.499, 2.9, 9.949], [7.244, 10.468, 6.395], [8.555, 5.945, 5.626], [9.135, 7.288, 6.345], [2.73, 2.816, 12.156], [5.393, 2.361, 9.101], [8.223, 7.359, 7.704], [0.26, 7.228, 6.523], [1.817, 6.752, 6.558], [8.934, 8.699, 5.544], [1.668, 1.811, 12.954], [0.803, 1.517, 23.167], [5.003, 5.008, 19.471], [3.397, 3.267, 22.083], [2.416, 10.201, 17.904], [8.646, 6.767, 22.059], [3.639, 3.419, 19.904], [2.281, 5.016, 21.787], [6.828, 6.578, 16.147], [7.526, 5.018, 21.775], [2.344, 3.457, 18.245], [4.768, 3.271, 23.556], [7.21, 10.261, 23.593], [6.062, 1.516, 23.179], [6.14, 10.122, 19.487], [3.398, 6.769, 22.08], [7.585, 3.188, 18.303], [8.644, 10.267, 22.058], [1.954, 3.265, 23.604], [8.83, 3.328, 19.923], [7.898, 8.603, 17.59], [6.036, 3.634, 15.228], [6.063, 5.017, 23.176], [10.012, 3.267, 23.534], [0.807, 5.014, 23.169], [1.066, 2.881, 16.838], [8.94, 1.606, 17.936], [8.119, 4.839, 10.908], [4.807, 1.523, 21.597], [4.808, 8.517, 21.596], [7.211, 6.767, 23.59], [1.953, 6.767, 23.596], [3.66, 10.239, 19.86], [7.527, 8.516, 21.772], [10.054, 1.52, 21.578], [3.85, 4.97, 17.609], [6.131, 3.226, 19.743], [10.055, 8.521, 21.579], [1.545, 2.437, 14.422], [3.511, 1.69, 17.983], [6.064, 8.514, 23.174], [7.714, 6.646, 18.061], [7.211, 3.268, 23.592], [0.806, 8.518, 23.167], [3.616, 6.734, 19.798], [3.396, 10.27, 22.079], [4.767, 10.27, 23.551], [8.875, 10.446, 19.934], [1.952, 10.268, 23.6], [5.391, 5.227, 16.042], [8.912, 6.575, 19.782], [4.942, 1.49, 19.401], [6.148, 6.879, 19.318], [10.013, 6.768, 23.534], [4.767, 6.769, 23.556], [8.909, 4.862, 17.807], [4.893, 8.519, 19.522], [2.024, 5.848, 13.455], [2.492, 7.001, 17.801], [1.304, 5.432, 18.35], [10.136, 4.993, 19.432], [8.644, 3.268, 22.059], [10.188, 1.562, 19.543], [2.279, 1.519, 21.784], [10.055, 5.015, 21.581], [1.195, 0.544, 19.095], [2.282, 8.521, 21.786], [4.805, 5.022, 21.596], [0.878, 3.263, 19.6], [10.011, 10.273, 23.533], [7.526, 1.516, 21.781], [6.419, 1.51, 17.894], [7.759, 10.415, 18.341], [5.877, 0.565, 12.404], [3.063, 8.328, 13.436], [0.226, 4.941, 14.867], [3.997, 8.57, 17.718], [0.498, 6.781, 11.746], [9.769, 1.474, 15.245], [6.001, 8.611, 15.213], [9.279, 9.603, 14.007], [6.382, 4.832, 17.893], [3.706, 5.976, 11.602], [4.679, 3.281, 13.484], [7.972, 2.636, 15.022]]}, "structure_after_r2SCAN": {"cell_angstrom": [10.5, 10.5, 29.0], "elements": "O O O O O Si Si O O O O O O O Si O O Si O O O Si Si Si Si O O Si O O O Si O Si O O O O O O O Si O O O Si O Si O O Si Si O O Si O Si O O Si Si O O O Si O Si O O Si O Si Hf Hf Hf Hf Hf O O O O Hf O O Hf O Hf Hf Hf O O O O Hf O Hf O O O O O O O O O O O O O O O Hf Hf O Hf O Hf O O O Hf O Hf O O O O Hf O Hf O Hf Hf Hf O O O O O O O O O Hf Tl O Tl O Ag O Tl Tl O Ag Ag Ag", "tags": "111011110011111000011110100010110000011011011000010000010010110001100001212121212122212122111222111222212211211212212212111122111111212212212211111111111111", "positions_angstrom": [[0.102, 9.298, 17.768], [1.75, 7.612, 15.657], [2.427, 4.473, 10.045], [6.349, 4.383, 5.878], [6.886, 8.932, 9.438], [2.05, 7.1, 14.127], [2.642, 2.913, 10.469], [5.588, 5.198, 11.467], [3.03, 7.819, 6.231], [0.044, 4.913, 8.609], [10.141, 0.335, 10.0], [6.256, 2.974, 12.83], [2.2, 0.511, 13.126], [0.157, 1.915, 12.072], [1.867, 9.565, 12.39], [4.617, 9.996, 6.399], [5.6, 1.878, 5.885], [1.66, 4.864, 8.665], [2.139, 3.711, 7.633], [3.338, 6.027, 14.252], [7.456, 7.423, 11.524], [0.098, 2.636, 15.412], [2.449, 8.662, 9.606], [7.954, 4.515, 6.143], [6.883, 6.067, 10.866], [3.749, 8.804, 8.58], [10.024, 2.492, 7.564], [2.183, 3.877, 6.012], [6.426, 2.85, 10.165], [4.959, 3.397, 7.958], [2.236, 7.28, 10.354], [-0.057, 1.811, 10.47], [3.728, 3.622, 5.582], [8.817, 10.15, 6.279], [9.662, 0.844, 5.547], [1.021, 2.878, 5.417], [1.15, 9.013, 8.577], [0.428, 1.24, 16.174], [6.496, 6.36, 9.335], [2.187, 6.271, 8.07], [1.399, 2.138, 9.829], [6.563, 3.782, 11.496], [5.723, 0.973, 8.357], [9.353, 8.468, 10.008], [2.516, 9.75, 10.866], [6.803, 7.678, 8.43], [1.872, 5.429, 5.603], [10.202, 9.527, 9.061], [5.679, 7.827, 7.26], [0.31, 9.297, 12.438], [5.149, 3.364, 6.33], [10.038, 2.383, 5.936], [9.385, 9.998, 7.78], [8.171, 4.303, 7.758], [5.798, 0.552, 6.775], [3.98, 2.17, 10.004], [9.48, 3.697, 8.506], [8.848, 3.365, 5.396], [7.778, 10.064, 11.711], [4.233, 8.568, 7.065], [7.9, 8.839, 10.742], [9.377, 2.926, 9.937], [7.244, 10.468, 6.395], [8.555, 5.945, 5.626], [9.135, 7.288, 6.345], [2.636, 2.878, 12.09], [5.312, 2.343, 9.11], [8.223, 7.359, 7.704], [0.26, 7.228, 6.523], [1.817, 6.752, 6.558], [8.934, 8.699, 5.544], [1.542, 1.981, 12.941], [-0.61, 2.536, 23.038], [3.701, 5.994, 19.435], [1.984, 4.286, 21.953], [1.03, 11.079, 17.926], [7.233, 7.786, 21.93], [2.265, 4.434, 19.818], [0.868, 6.035, 21.657], [5.224, 7.601, 16.104], [6.113, 6.037, 21.645], [1.072, 4.454, 18.082], [3.355, 4.29, 23.426], [5.797, 11.28, 23.463], [4.649, 2.534, 23.049], [4.761, 11.142, 19.423], [1.985, 7.788, 21.95], [6.168, 4.163, 17.944], [7.231, 11.286, 21.929], [0.542, 4.284, 23.474], [7.441, 4.343, 19.718], [6.437, 9.634, 17.414], [5.476, 4.429, 16.063], [4.65, 6.036, 23.046], [8.599, 4.286, 23.405], [-0.606, 6.033, 23.04], [0.24, 3.973, 16.335], [7.582, 2.554, 17.706], [7.864, 4.788, 11.194], [3.394, 2.542, 21.468], [3.395, 9.536, 21.466], [5.798, 7.786, 23.461], [0.54, 7.786, 23.467], [2.24, 11.21, 19.774], [6.114, 9.535, 21.642], [8.642, 2.539, 21.448], [2.676, 5.85, 17.564], [4.751, 4.166, 19.506], [8.642, 9.54, 21.45], [1.356, 2.793, 14.304], [2.112, 2.623, 17.952], [4.651, 9.533, 23.045], [6.383, 7.695, 17.993], [5.798, 4.287, 23.463], [-0.606, 9.537, 23.037], [2.266, 7.732, 19.637], [1.983, 11.289, 21.949], [3.354, 11.289, 23.421], [7.412, 11.481, 19.822], [0.539, 11.287, 23.47], [4.239, 5.975, 16.107], [7.57, 7.574, 19.654], [3.576, 2.466, 19.291], [4.843, 7.96, 19.317], [8.6, 7.787, 23.404], [3.354, 7.788, 23.426], [7.62, 5.933, 17.602], [3.585, 9.524, 19.446], [0.807, 6.335, 13.429], [1.348, 7.867, 17.641], [0.051, 6.409, 18.254], [8.768, 5.953, 19.244], [7.231, 4.287, 21.93], [8.76, 2.535, 19.407], [0.866, 2.538, 21.655], [8.642, 6.034, 21.452], [-0.36, 1.309, 19.02], [0.869, 9.54, 21.656], [3.392, 6.041, 21.467], [-0.52, 4.166, 19.241], [8.598, 11.292, 23.403], [6.113, 2.535, 21.652], [5.006, 2.422, 17.742], [6.354, 11.415, 18.21], [5.546, 0.478, 12.107], [2.66, 8.406, 13.282], [-1.165, 5.584, 14.401], [2.726, 9.604, 17.638], [0.151, 7.082, 11.429], [9.205, 2.621, 14.635], [4.268, 9.796, 15.458], [9.116, 10.314, 13.876], [5.161, 5.975, 18.019], [3.497, 6.169, 11.713], [4.378, 3.91, 13.792], [7.268, 3.444, 15.092]]}, "run_times": ["melt and quench of 2 cells with the learned potential PET-MAD, 64 runs (156 atoms): 1,989 to 6,281 s each on 4 vCPUs (AMD EPYC, Intel Xeon).", "r²SCAN relaxation, 124 runs (156 atoms): 122 to 889 s each on 16 vCPUs (AMD EPYC, Intel Xeon).", "HSE06 single point, 4 runs (156 atoms): 450 to 810 s each on 16 vCPUs (AMD EPYC, Intel Xeon)."]}